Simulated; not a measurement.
{"formula": "Nb2CP", "space_group": "P6_3/mmc", "property": "plasma frequency and Fermi velocity", "method": {"name": "r²SCAN", "program": "The DFT code and BoltzTraP2 26.3.1", "known_error": "In our tests on 28 metals, its plasma frequencies missed the measured ones by 13% in the median and were mostly too high, most of all in the magnets Fe and FeSn, at 1.7 and 2.6 times the measured."}, "notes": ["BoltzTraP2 interpolated the bands from 176 irreducible k-points. The sums over the Fermi surface are at 300 K, without spin–orbit coupling. The plasma frequency is Drude's, unscreened. All electrons are taken to have one mean free path λ, which isn't calculated. Correlations that make electrons heavier are left out."], "structure": {"cell": {"a": 3.306, "c": 11.542}, "sites": [["Nb", "4f", "1/3", "2/3", 0.5997], ["C", "2a", 0, 0, 0], ["P", "2c", "1/3", "2/3", 0.25]], "relaxed_in": "r²SCAN", "starting_structure": "a calculated one from the Materials Project"}, "values": {"plasma_frequency_eV": 5.18, "rms_fermi_velocity_1e5_m_per_s": 6.42, "resistivity_times_mean_free_path_1e-16_ohm_m2": 12.4, "lowest_plasma_frequency_eV": 4.96, "highest_plasma_frequency_eV": 5.61, "resistivity_times_mean_free_path_along_best_axis_1e-16_ohm_m2": 11.4, "resistivity_times_mean_free_path_along_worst_axis_1e-16_ohm_m2": 12.9}, "ground_state": {"method": "r²SCAN", "program": "dft", "energy_above_hull_meV_per_atom": 11, "magnetic_order": "none"}, "notes_on_the_results": {"notes": ["The plasma frequency is 4.96 eV in the ab plane and 5.61 along c, with a root mean square of 5.18.", "The resistivity times λ is 12.9 × 10⁻¹⁶ Ω m² in the ab plane and 11.4 along c, with a harmonic mean of 12.4."]}, "run_times": {"this_property": ["r²SCAN single point with band energies, 2 runs (8 atoms, 576 k-points): 6 s (bands at 72 k-points) and 8 s (bands at 176 k-points) on 4 vCPUs (AMD EPYC).", "r²SCAN single point with band energies (8 atoms, 576 k-points, bands at 320 k-points): 7 s on 16 vCPUs (AMD EPYC).", "BoltzTraP2, band interpolation and Boltzmann transport, 2 runs (8 atoms): 8 s (6 bands, 72 irreducible k-points) and 11 s (7 bands, 176 irreducible k-points) on 4 vCPUs (AMD EPYC).", "Together these used 4.1 vCPU-minutes."]}}